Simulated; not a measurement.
{"formula": "NH4Li2Be2F7", "space_group": "Pnma", "property": "electric field gradients and quadrupole couplings", "method": {"name": "r²SCAN", "program": "dft", "known_error": "In our tests on 74 crystals, 83 quadrupole couplings of various elements lay typically 10% from the measured ones, and within 25% four times in five, though small ones can be far off."}, "notes": ["The gradients are for atoms at rest. Vzz is the tensor's principal value of largest size. A coupling is the size of eQVzz/h, for the isotope's tabulated quadrupole moment Q (Stone, IAEA, INDC(NDS)-0833, 2021). A site's number counts its element's sites in the structure's order.", "Our tests had no ²H, and no ¹⁴N in a molecule. Where water or a CH₃, NH₃ or NH₄ group turns, a measured coupling is an average, and can be far smaller.", "The remaining notes are on the crystal's structure and ground state.", "The gap in r²SCAN is typically 20 to 30% too narrow, by our tests."], "values": {"sites": {"Li": {"Vzz_1e21_V_per_m2": -0.066, "asymmetry": 0.49, "isotope": "7Li", "quadrupole_coupling_size_MHz": 0.064, "highest_NQR_line_MHz": 0.033}, "Be": {"Vzz_1e21_V_per_m2": 0.162, "asymmetry": 0.7, "isotope": "9Be", "quadrupole_coupling_size_MHz": 0.207, "highest_NQR_line_MHz": 0.112}, "N": {"Vzz_1e21_V_per_m2": -0.36, "asymmetry": 0.43, "Vzz_axis": "at 14° to the line to its nearest atom, an H", "isotope": "14N", "quadrupole_coupling_size_MHz": 0.176, "highest_NQR_line_MHz": 0.151}, "H1": {"Vzz_1e21_V_per_m2": 3.01, "asymmetry": 0.02, "isotope": "2H", "quadrupole_coupling_size_MHz": 0.208, "highest_NQR_line_MHz": 0.157}, "H2": {"Vzz_1e21_V_per_m2": 3.07, "asymmetry": 0.02, "isotope": "2H", "quadrupole_coupling_size_MHz": 0.212, "highest_NQR_line_MHz": 0.16}, "H3": {"Vzz_1e21_V_per_m2": 3.18, "asymmetry": 0.02, "isotope": "2H", "quadrupole_coupling_size_MHz": 0.219, "highest_NQR_line_MHz": 0.166}, "F1": {"Vzz_1e21_V_per_m2": 7.75, "asymmetry": 0.53}, "F2": {"Vzz_1e21_V_per_m2": 5.23, "asymmetry": 0.02}, "F3": {"Vzz_1e21_V_per_m2": 5.26, "asymmetry": 0.1}, "F4": {"Vzz_1e21_V_per_m2": 5.39, "asymmetry": 0.36}}}, "structure": {"cell": {"a": 10.065, "b": 11.957, "c": 4.85}, "sites": [["Li", "8d", 0.1561, -0.0004, 0.1857], ["Be", "8d", 0.093, 0.1328, 0.6829], ["N", "4c", 0.3522, 0.25, 0.2377], ["H", "4c", 0.2506, 0.25, 0.2533], ["H", "4c", 0.3939, 0.25, 0.4303], ["H", "8d", 0.1165, 0.6814, 0.6302], ["F", "4c", 0.1487, 0.25, 0.7839], ["F", "8d", 0.0544, 0.6247, 0.2395], ["F", "8d", 0.1092, 0.1263, 0.3692], ["F", "8d", 0.1754, 0.0382, 0.8194]], "relaxed_in": "r²SCAN", "starting_structure": "a measured one from the Crystallography Open Database"}, "ground_state": {"method": "r²SCAN", "program": "dft", "energy_above_hull_meV_per_atom": 0, "magnetic_order": "none"}, "notes_on_the_results": {"notes": ["By Löwdin's projections, N's p orbital along the axis of Vzz holds 1.41 electrons, and the two across it 1.40 each on average. These counts move charge from anions to cations, so they compare only between sites with like neighbours, and to about 0.03 electron. In our tests an imbalance of under 0.2 electron followed the gradient poorly."]}, "run_times": {"this_property": ["r²SCAN single point with electric field gradients (64 atoms, 72 k-points): 13 s on 16 vCPUs (AMD EPYC).", "r²SCAN single point (64 atoms, 72 k-points): 23 s on 16 vCPUs (AMD EPYC).", "Together these used 9.6 vCPU-minutes."]}}